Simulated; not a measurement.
{"formula": "Cs2KMnF6", "space_group": "I4/mmm", "property": "the elastic constants, and the bulk, shear and Young's moduli, in a hybrid", "method": {"name": "small strains in a hybrid, starting from the crystal as relaxed in PBE0", "program": "dft", "run_in": "PBE0", "as_run": ["The DFT code strained the relaxed crystal in PBE0. Its stresses aren't corrected for its coarse k-mesh, since we make no such correction for a magnetic insulator."], "by_quantity": ["elastic constant C₁₁, elastic constant C₁₂, elastic constant C₁₃, elastic constant C₃₃, elastic constant C₄₄, elastic constant C₆₆: PBE0; in the listed cell's axes, as a mean over any domains of the calculated I4/mmm structure"], "in_general": "The crystal is strained slightly along each independent direction, in the hybrid that relaxed it and its own magnetic order. Each cell's atoms are relaxed on a coarse k-mesh, and r²SCAN's change of stress on a fine one corrects for that, except in a magnetic or correlated insulator, or where a strain nearly closes r²SCAN's gap. The moduli are Hill's means at 0 K. The DFT code relaxes the crystal and each strained cell's atoms, and gives the stresses. Our own scripts combine them and fit the constants."}, "notes": ["The DFT code strained the relaxed crystal in PBE0. Its stresses aren't corrected for its coarse k-mesh, since we make no such correction for a magnetic insulator."], "structure": {"cell": {"a": 6.338, "c": 9.421}, "sites": [["Cs", "4d", 0, 0.5, 0.25], ["K", "2a", 0, 0, 0], ["Mn", "2b", 0, 0, 0.5], ["F", "4e", 0, 0, 0.2753], ["F", "8h", 0.2918, 0.2918, 0]], "relaxed_in": "PBE0", "starting_structure": "a calculated one from the Materials Project"}, "values": {"bulk_modulus_in_GPa": 34, "shear_modulus_in_GPa": 17, "Young's_modulus_in_GPa": 43}, "notes_on_the_results": {"notes": ["Elastic constants in GPa (atoms relaxed under strains of about 1%, x along a and y in the plane of a and b): C₁₁ = 55.0, C₁₂ = 28.1, C₁₃ = 18.9, C₃₃ = 62.5, C₄₄ = 14.6, C₆₆ = 21.6.", "A polycrystal, by Hill's mean: bulk modulus 33.8 GPa, shear modulus 16.9 GPa, Young's modulus 43.4 GPa, Poisson's ratio 0.29."]}, "run_times": {"this_calculation": ["PBE0 relaxation in a fixed cell for the elastic constants, 5 runs (20 atoms, 18 k-points, spin-polarised): from 55 s (4 steps) to 2.0 min (6 steps) on 16 vCPUs, summing to 7.1 min."]}}